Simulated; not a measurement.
{"formula": "LaAgAuSn", "space_group": "F-43m", "property": "orbital make-up of the electronic states", "method": {"name": "r²SCAN, with Löwdin's projections of the states", "program": "our DFT code", "known_error": "In our tests on 61 crystals, our DFT code and VASP agreed within 0.05 eV on a centre and 1 point on a share nine times in ten, but another choice of orbitals often changes a share by 10 to 60% of itself, and typically moves a centre by 0.1 eV, or by 0.3 for an early metal's d and 0.7 for a metal's p."}, "notes": ["Our DFT code projects the states on free atoms' orbitals, made orthogonal by Löwdin's method, and our own script averages over energy, so counts and shares are approximate.", "A shell's centre is the mean energy of the middle 80% of its filled states, over all its element's atoms, and its marks are the means around their 10% and 90% points. Its count includes its share of the bonds, so a formally empty shell has one too.", "Energies are from the Fermi level, and states are counted down to −12 eV, or −17 for La 5d, Sn 5s and Sn 5p. A shell may have gaps between its marks, so its centre is a mean and needn't be a level. Weight in a distant band can pull a mark far out, and the centre too.", "Densities of states are of both spins, and are converged to about 5%, except beside narrow peaks and in dips. Those at the Fermi level are averaged over about 0.1 eV, so beside a steep edge they take in its tail.", "The rest of the states lies in shells that aren't named, such as most elements' outer s, or in no orbital, as between the atoms. Most metals' empty p shells aren't projected on, so their neighbours' counts and shares take in part of that weight.", "The d shell of La is wide enough to take in part of the neighbours' states, so its weight in the filled states and at the Fermi level can be too high.", "The f shell of La is empty in the free atom, so its count is mixed in from other states, and its weight in the filled states and at the Fermi level depends much on the projection.", "These states are calculated without spin–orbit coupling, which would split Au 5d and Sn 5p."], "structure": {"cell": {"a": 7.216}, "sites": [["La", "4a", 0, 0, 0], ["Ag", "4c", 0.25, 0.25, 0.25], ["Au", "4d", 0.75, 0.75, 0.75], ["Sn", "4b", 0.5, 0.5, 0.5]], "relaxed_in": "r²SCAN", "starting_structure": "a calculated one from the Alexandria database"}, "values": {"filled_shells": {"La 5d": {"electrons_per_atom": 2.4, "centre_eV": -2.92, "lower_mark_eV": -6.5, "upper_mark_eV": -0.6}, "La 4f": {"electrons_per_atom": 0.2, "centre_eV": -2.33, "lower_mark_eV": -5.3, "upper_mark_eV": -0.2}, "Ag 4d": {"electrons_per_atom": 9.8, "centre_eV": -5.23, "lower_mark_eV": -5.7, "upper_mark_eV": -4.4}, "Au 5d": {"electrons_per_atom": 9.6, "centre_eV": -4.76, "lower_mark_eV": -5.5, "upper_mark_eV": -3.8}, "Sn 5s": {"electrons_per_atom": 1.5, "centre_eV": -7.42, "lower_mark_eV": -8.6, "upper_mark_eV": -2.7}, "Sn 5p": {"electrons_per_atom": 2.9, "centre_eV": -2.73, "lower_mark_eV": -5.6, "upper_mark_eV": -0.7}}, "states_at_the_fermi_level_per_eV_per_atom": 0.41, "mean_states_per_eV_per_atom_in_ranges_from_the_fermi_level": {"−1.5 to 0 eV": 0.46, "−0.3 to 0 eV": 0.36, "0 to 0.3 eV": 0.42, "0 to 1.5 eV": 0.46}, "shares_at_the_fermi_level_percent": {"La 5d": 30, "Sn 5p": 27, "La 4f": 9, "Au 5d": 5, "Sn 5s": 5, "Ag 4d": 2, "the rest": 22}, "states_at_the_fermi_level_per_eV_per_atom_of_its_element": {"La 5d": 0.49, "La 4f": 0.16, "Ag 4d": 0.029, "Au 5d": 0.08, "Sn 5s": 0.077, "Sn 5p": 0.44}}, "ground_state": {"method": "r²SCAN", "program": "our DFT code", "energy_above_hull_meV_per_atom": 140, "magnetic_order": "none"}, "notes_on_the_results": {"notes": ["Within 1.5 eV of the Fermi level the density of states, per eV and atom and averaged over about 0.1 eV, is highest (0.80) at −1.25 eV. It stays above half of that from −1.58 to −0.93 eV, which reaches beyond those 1.5 eV. Within 1.5 eV of the Fermi level it is lowest (0.21) at +0.80 eV."]}, "run_times": {"this_property": ["Our DFT code, r²SCAN single point with density of states (4 atoms, 9×9×9 k-mesh, 16×16×16 k-mesh for the density of states): 22 s on 4 vCPUs (AMD EPYC)."]}}